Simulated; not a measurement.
{"material": "Cu₂As on Si(111)", "family": "metallic compounds on silicon and germanium", "design": {"semiconductor": "Si", "face": "(111)", "contact": "Cu2As"}, "name": "Cu₂As on Si(111)", "semiconductor": "Si", "semiconductor_face": "(111)", "contact": "Cu2As", "contact_structure": "relaxed from COD 1527863", "contact_space_group": "P4/nmm", "spin": "none, so any magnetic order is left out", "terminating_element": null, "segregated_element": null, "method": "Periodic cells of alternating semiconductor and contact, each with two interfaces and its own orientation of the contact, which takes the strain. The learned potential PET-MAD chose each cell's endings and arrangement. Our DFT code then relaxed all but the semiconductor's middle in r²SCAN (PAW, 480 eV). A barrier joins r²SCAN's Fermi level to the bulk's HSE06 band edges through the electrostatic potential in that middle, with spin–orbit coupling in the valence edge. It and the interface energy are means of the cell's two interfaces. The interface energy is against the bulk semiconductor and the strained contact, whose strain energy is the learned potential's, at the chemical potentials given, which are in the middle of any range that is left free, and against the pure element for any added atoms. That with no reservoir has each cell at the potentials that favour it least, of those that the two crystals allow. A relaxation has settled once its forces are under 0.12 eV/Å and the next step promises under 0.03 eV, or once they are under 0.35 eV/Å and two steps have gained under 0.03 eV.", "check_against_measurements": {"summary": "This method failed its comparison with measurements on such contacts. Against published barriers of 12 compound contacts on Si and Ge, half of them sputtered nitrides and most with one reading, it was 0.30 eV off (root mean square). The difference between two contacts was 0.36 eV off, which is worse than the 0.26 eV of predicting none, and had the right sign in only 7 of 18 pairs that differ by 0.2 eV or more. Three of the nitrides, including the worst miss, had an amorphous layer at the interface, which the calculation lacks, but it fails without them too. SiGe and interface energies are unchecked. So these values are this method's, and aren't known to be a real contact's.", "properties": {}}, "notes": ["arsenic's chemical potential is against its layers as r²SCAN relaxed them, which lie much further apart than in grey arsenic", "every interface is clean and at 0 K; the search lets the outer 3 to 4 Å of each crystal mix, which for a reactive metal can take up most or all of the contact, as that may be only 11 Å thick", "the search is short and can miss the lowest arrangement, and the barriers have no image lowering or band bending", "the k-mesh is shifted to leave out the zone's centre, so states at a band's very edge aren't sampled; a negative barrier means that the Fermi level lies in the band, and its size is rough", "VASP supplied the band edges' small steps from the k-mesh to the true extrema, and the spin–orbit shift"], "electron_barrier_eV": 0.32, "hole_barrier_eV": 0.8, "hse06_band_gap_eV": 1.12, "interface_energy_J_per_m2": 0.27, "interface_energy_with_no_reservoir_J_per_m2": 0.27, "values_are": "means over the cells", "cells_without_a_result": 0, "barrier_standard_error_eV": 0.1, "barrier_standard_error_is": "from the 0.14 eV by which such a contact's cells usually scatter", "chemical_potentials_against_the_elements_eV": {"Si": 0.0, "Cu": 0.01, "As": 0.01}, "cells": [{"contact_face": "(101)", "contact_strains_percent": [1.8, -4.6], "area_angstrom2": 51.3, "formula": "As20Cu34Si64", "electron_barrier_eV": 0.24, "hole_barrier_eV": 0.88, "interface_energy_J_per_m2": 0.27, "k_mesh": [4, 4, 1], "largest_force_eV_per_angstrom": 0.057, "relaxation_settled": true, "thickest_mixed_layer_angstrom": 0.0, "contact_atoms": 54, "contact_atoms_over_3.6_angstrom_from_the_semiconductors": 44, "structure_from_the_learned_potential": {"lattice_angstrom": [[7.693, 0.0, 0.0], [-3.846, 6.662, 0.0], [0.571, -0.386, 40.598]], "species": ["Cu", "Cu", "Cu", "Cu", "Cu", "Cu", "Cu", "Cu", "As", "As", "As", "As", "Cu", "Si", "Si", "Si", "Si", "Si", "Si", "Si", "Si", "Si", "Si", "Si", "Si", "Si", "Si", "Si", "Si", "Si", "Si", "Si", "Si", "Si", "Si", "Si", "Si", "Si", "Si", "Si", "Si", "Si", "Si", "Si", "Si", "Si", "Si", "Si", "Si", "Si", "Si", "Si", "Si", "Si", "Si", "Si", "Si", "Si", "Si", "Si", "Si", "Si", "Si", "Si", "Si", "Si", "Si", "Si", "Si", "Si", "Si", "Si", "Si", "Si", "Si", "Si", "Si", "As", "As", "As", "As", "Cu", "Cu", "Cu", "Cu", "Cu", "Cu", "Cu", "Cu", "Cu", "As", "As", "As", "As", "Cu", "Cu", "Cu", "Cu", "Cu", "Cu", "Cu", "Cu", "As", "As", "As", "As", "Cu", "Cu", "Cu", "Cu", "Cu", "Cu", "Cu", "Cu", "As", "As", "As", "As"], "cartesian_positions_angstrom": [[-1.815, 5.464, -16.306], [3.86, 2.214, -16.241], [7.644, 0.028, -15.818], [1.7, 3.488, -15.165], [0.092, 6.373, -14.961], [3.978, 4.405, -14.661], [1.921, 1.07, -14.59], [5.848, 1.173, -14.55], [-0.019, 2.436, -13.797], [-1.681, 5.275, -13.758], [1.941, 5.478, -13.768], [3.873, 2.195, -13.734], [-3.686, 6.65, -13.265], [0.019, 2.256, -11.427], [-1.91, 5.562, -11.402], [1.909, 5.538, -11.391], [3.859, 2.226, -11.366], [7.683, 0.021, -10.632], [-1.913, 3.34, -10.604], [0.002, 6.671, -10.605], [1.937, 3.326, -10.594], [5.776, 3.331, -8.246], [3.856, 6.664, -8.252], [0.007, 6.66, -8.244], [1.93, 3.332, -8.239], [5.776, 1.11, -7.461], [3.854, 4.441, -7.461], [1.932, 1.11, -7.459], [0.005, 4.439, -7.456], [1.923, 1.11, -5.104], [0.0, 4.442, -5.104], [5.77, 1.11, -5.104], [3.846, 4.442, -5.104], [3.846, 2.221, -4.318], [1.923, 5.552, -4.318], [0.0, 2.221, -4.318], [-1.923, 5.552, -4.318], [3.846, 2.221, -1.963], [1.923, 5.552, -1.963], [0.0, 2.221, -1.963], [-1.923, 5.552, -1.963], [-1.923, 3.331, -1.178], [-3.846, 6.662, -1.178], [1.923, 3.331, -1.178], [0.0, 6.662, -1.178], [-1.923, 3.331, 1.178], [-3.846, 6.662, 1.178], [1.923, 3.331, 1.178], [0.0, 6.662, 1.178], [0.0, 4.442, 1.963], [1.923, 1.11, 1.963], [3.846, 4.442, 1.963], [5.77, 1.11, 1.963], [0.0, 4.442, 4.318], [1.923, 1.11, 4.318], [3.846, 4.442, 4.318], [5.77, 1.11, 4.318], [1.923, 5.552, 5.104], [3.846, 2.221, 5.104], [-1.923, 5.552, 5.104], [0.0, 2.221, 5.104], [1.916, 5.55, 7.45], [-0.011, 2.22, 7.461], [-1.929, 5.544, 7.464], [3.845, 2.221, 7.465], [3.835, 6.658, 8.234], [1.914, 3.332, 8.236], [-0.004, 6.658, 8.239], [5.766, 3.327, 8.277], [3.824, 6.658, 10.588], [1.909, 3.341, 10.59], [0.003, 6.654, 10.593], [-1.918, 3.319, 10.652], [1.912, 1.109, 11.305], [3.832, 4.443, 11.362], [5.758, 1.086, 11.415], [0.008, 4.452, 11.415], [1.889, 1.122, 13.648], [3.735, 4.501, 13.745], [5.72, 1.053, 13.803], [0.02, 4.505, 13.803], [5.723, 3.352, 14.285], [3.702, 2.173, 14.688], [-1.958, 5.691, 14.693], [0.069, 2.176, 14.65], [1.872, 3.852, 15.166], [3.369, 6.442, 15.167], [0.371, 6.442, 15.284], [1.884, 1.124, 16.257], [4.06, 4.317, 16.383], [-1.612, 5.445, 17.112], [4.092, 2.006, 17.107], [1.844, 5.589, 17.05], [-0.163, 2.302, 17.068], [-3.686, 6.561, 17.812], [2.076, 3.225, 17.796], [-0.032, 4.387, 18.546], [5.798, 1.175, 18.536], [2.434, 0.81, 18.693], [4.291, 4.168, 18.85], [0.347, 2.003, 19.542], [2.165, 5.405, 19.53], [0.15, 6.597, 20.314], [-1.698, 3.25, 20.246], [-3.345, 6.322, 20.337], [2.461, 3.022, 20.311], [6.179, 0.893, 21.066], [0.445, 4.233, 21.097], [-1.675, 5.47, 21.829], [4.059, 2.082, 21.841], [0.718, 1.874, 22.086], [2.607, 5.198, 22.131], [-1.364, 3.058, 22.728], [0.525, 6.352, 22.863], [2.32, 0.845, 23.503], [4.284, 4.132, 23.466], [6.502, 0.74, 23.536], [0.826, 3.988, 23.605]]}, "structure_relaxed_in_r2scan": {"lattice_angstrom": [[7.693, 0.0, 0.0], [-3.846, 6.662, 0.0], [0.65, -0.409, 40.608]], "species": ["Cu", "Cu", "Cu", "Cu", "Cu", "Cu", "Cu", "Cu", "As", "As", "As", "As", "Cu", "Si", "Si", "Si", "Si", "Si", "Si", "Si", "Si", "Si", "Si", "Si", "Si", "Si", "Si", "Si", "Si", "Si", "Si", "Si", "Si", "Si", "Si", "Si", "Si", "Si", "Si", "Si", "Si", "Si", "Si", "Si", "Si", "Si", "Si", "Si", "Si", "Si", "Si", "Si", "Si", "Si", "Si", "Si", "Si", "Si", "Si", "Si", "Si", "Si", "Si", "Si", "Si", "Si", "Si", "Si", "Si", "Si", "Si", "Si", "Si", "Si", "Si", "Si", "Si", "As", "As", "As", "As", "Cu", "Cu", "Cu", "Cu", "Cu", "Cu", "Cu", "Cu", "Cu", "As", "As", "As", "As", "Cu", "Cu", "Cu", "Cu", "Cu", "Cu", "Cu", "Cu", "As", "As", "As", "As", "Cu", "Cu", "Cu", "Cu", "Cu", "Cu", "Cu", "Cu", "As", "As", "As", "As"], "cartesian_positions_angstrom": [[-1.832, 5.483, -16.285], [3.836, 2.22, -16.267], [7.62, 0.046, -15.835], [1.683, 3.496, -15.219], [0.108, 6.4, -14.954], [4.011, 4.386, -14.681], [1.946, 1.064, -14.614], [5.871, 1.166, -14.516], [0.022, 2.409, -13.794], [-1.638, 5.224, -13.751], [1.955, 5.449, -13.788], [3.894, 2.182, -13.746], [-3.647, 6.603, -13.299], [0.008, 2.256, -11.425], [-1.932, 5.569, -11.415], [1.894, 5.541, -11.408], [3.855, 2.226, -11.38], [7.663, 0.024, -10.622], [-1.922, 3.348, -10.606], [-0.014, 6.67, -10.611], [1.926, 3.333, -10.598], [5.776, 3.33, -8.247], [3.854, 6.664, -8.252], [0.007, 6.66, -8.25], [1.932, 3.332, -8.242], [5.774, 1.111, -7.461], [3.854, 4.444, -7.461], [1.93, 1.111, -7.462], [0.004, 4.441, -7.46], [1.923, 1.11, -5.104], [0.0, 4.442, -5.104], [5.77, 1.11, -5.104], [3.846, 4.442, -5.104], [3.846, 2.221, -4.318], [1.923, 5.552, -4.318], [0.0, 2.221, -4.318], [-1.923, 5.552, -4.318], [3.846, 2.221, -1.963], [1.923, 5.552, -1.963], [0.0, 2.221, -1.963], [-1.923, 5.552, -1.963], [-1.923, 3.331, -1.178], [-3.846, 6.662, -1.178], [1.923, 3.331, -1.178], [0.0, 6.662, -1.178], [-1.923, 3.331, 1.178], [-3.846, 6.662, 1.178], [1.923, 3.331, 1.178], [0.0, 6.662, 1.178], [0.0, 4.442, 1.963], [1.923, 1.11, 1.963], [3.846, 4.442, 1.963], [5.77, 1.11, 1.963], [0.0, 4.442, 4.318], [1.923, 1.11, 4.318], [3.846, 4.442, 4.318], [5.77, 1.11, 4.318], [1.923, 5.552, 5.104], [3.846, 2.221, 5.104], [-1.923, 5.552, 5.104], [0.0, 2.221, 5.104], [1.912, 5.556, 7.452], [-0.015, 2.226, 7.462], [-1.933, 5.549, 7.467], [3.842, 2.227, 7.467], [3.829, 6.666, 8.237], [1.908, 3.34, 8.237], [-0.01, 6.666, 8.243], [5.76, 3.334, 8.282], [3.818, 6.666, 10.593], [1.903, 3.347, 10.593], [-0.007, 6.662, 10.601], [-1.922, 3.326, 10.664], [1.901, 1.119, 11.332], [3.822, 4.452, 11.385], [5.75, 1.092, 11.439], [0.003, 4.461, 11.436], [1.884, 1.135, 13.673], [3.694, 4.529, 13.757], [5.693, 1.058, 13.82], [0.004, 4.532, 13.814], [5.695, 3.373, 14.249], [3.688, 2.2, 14.706], [-1.984, 5.699, 14.704], [0.039, 2.198, 14.613], [1.839, 3.818, 15.195], [3.387, 6.496, 15.205], [0.364, 6.449, 15.297], [1.832, 1.154, 16.278], [4.072, 4.314, 16.361], [-1.603, 5.452, 17.117], [4.092, 1.998, 17.118], [1.821, 5.603, 17.052], [-0.226, 2.339, 17.072], [-3.693, 6.57, 17.796], [2.068, 3.234, 17.779], [-0.031, 4.401, 18.562], [5.781, 1.148, 18.554], [2.443, 0.806, 18.684], [4.315, 4.16, 18.822], [0.347, 2.017, 19.531], [2.192, 5.396, 19.552], [0.151, 6.578, 20.308], [-1.721, 3.246, 20.291], [-3.288, 6.317, 20.315], [2.496, 3.004, 20.293], [6.213, 0.865, 21.043], [0.461, 4.202, 21.07], [-1.668, 5.44, 21.859], [4.081, 2.065, 21.846], [0.729, 1.84, 22.073], [2.614, 5.161, 22.12], [-1.337, 3.031, 22.771], [0.551, 6.321, 22.876], [2.363, 0.853, 23.49], [4.306, 4.132, 23.465], [6.537, 0.7, 23.537], [0.868, 3.938, 23.593]]}}, {"contact_face": "(101)", "contact_strains_percent": [1.8, -4.6], "area_angstrom2": 51.3, "formula": "As20Cu32Si64", "electron_barrier_eV": 0.39, "hole_barrier_eV": 0.72, "interface_energy_J_per_m2": 0.27, "k_mesh": [4, 4, 1], "largest_force_eV_per_angstrom": 0.051, "relaxation_settled": true, "thickest_mixed_layer_angstrom": 0.0, "contact_atoms": 52, "contact_atoms_over_3.6_angstrom_from_the_semiconductors": 43, "structure_from_the_learned_potential": {"lattice_angstrom": [[7.693, 0.0, 0.0], [-3.846, 6.662, 0.0], [1.917, 0.182, 40.405]], "species": ["As", "As", "Cu", "Cu", "Cu", "Cu", "Cu", "Cu", "Cu", "Cu", "As", "As", "As", "As", "Si", "Si", "Si", "Si", "Si", "Si", "Si", "Si", "Si", "Si", "Si", "Si", "Si", "Si", "Si", "Si", "Si", "Si", "Si", "Si", "Si", "Si", "Si", "Si", "Si", "Si", "Si", "Si", "Si", "Si", "Si", "Si", "Si", "Si", "Si", "Si", "Si", "Si", "Si", "Si", "Si", "Si", "Si", "Si", "Si", "Si", "Si", "Si", "Si", "Si", "Si", "Si", "Si", "Si", "Si", "Si", "Si", "Si", "Si", "Si", "Si", "Si", "Si", "Si", "As", "As", "As", "As", "Cu", "Cu", "Cu", "Cu", "Cu", "Cu", "Cu", "Cu", "As", "As", "As", "As", "Cu", "Cu", "Cu", "Cu", "Cu", "Cu", "Cu", "Cu", "As", "As", "As", "As", "Cu", "Cu", "Cu", "Cu", "Cu", "Cu", "Cu", "Cu", "As", "As"], "cartesian_positions_angstrom": [[1.905, 3.255, -16.845], [5.755, 3.258, -16.835], [1.909, 5.686, -16.213], [-1.937, 5.687, -16.21], [1.939, 1.57, -15.003], [5.788, 1.566, -15.0], [0.011, 4.324, -14.867], [3.858, 4.326, -14.866], [3.859, 0.073, -14.633], [0.015, 0.073, -14.627], [0.017, 2.29, -13.755], [3.863, 2.289, -13.759], [1.938, 5.523, -13.753], [-1.906, 5.522, -13.75], [3.855, 2.231, -11.397], [0.011, 2.23, -11.395], [1.932, 5.551, -11.381], [-1.915, 5.549, -11.377], [0.01, 6.668, -10.636], [-3.84, 6.668, -10.635], [5.781, 3.327, -10.611], [1.931, 3.33, -10.612], [3.852, 6.659, -8.262], [0.004, 6.663, -8.263], [5.773, 3.332, -8.247], [1.93, 3.329, -8.247], [5.775, 1.108, -7.473], [0.005, 4.442, -7.471], [1.927, 1.107, -7.47], [3.851, 4.442, -7.467], [1.923, 1.11, -5.104], [0.0, 4.442, -5.104], [5.77, 1.11, -5.104], [3.846, 4.442, -5.104], [3.846, 2.221, -4.318], [1.923, 5.552, -4.318], [0.0, 2.221, -4.318], [-1.923, 5.552, -4.318], [3.846, 2.221, -1.963], [1.923, 5.552, -1.963], [0.0, 2.221, -1.963], [-1.923, 5.552, -1.963], [-1.923, 3.331, -1.178], [-3.846, 6.662, -1.178], [1.923, 3.331, -1.178], [0.0, 6.662, -1.178], [-1.923, 3.331, 1.178], [-3.846, 6.662, 1.178], [1.923, 3.331, 1.178], [0.0, 6.662, 1.178], [0.0, 4.442, 1.963], [1.923, 1.11, 1.963], [3.846, 4.442, 1.963], [5.77, 1.11, 1.963], [0.0, 4.442, 4.318], [1.923, 1.11, 4.318], [3.846, 4.442, 4.318], [5.77, 1.11, 4.318], [1.923, 5.552, 5.104], [3.846, 2.221, 5.104], [-1.923, 5.552, 5.104], [0.0, 2.221, 5.104], [1.916, 5.548, 7.46], [-1.926, 5.55, 7.466], [-0.008, 2.218, 7.462], [3.844, 2.217, 7.46], [1.918, 3.324, 8.243], [3.839, 6.658, 8.258], [-0.004, 6.66, 8.262], [-1.93, 3.33, 8.265], [1.894, 3.317, 10.593], [3.845, 6.645, 10.624], [-0.014, 6.636, 10.627], [-1.922, 3.355, 10.632], [5.755, 1.114, 11.341], [1.92, 1.106, 11.396], [3.805, 4.416, 11.397], [0.01, 4.432, 11.456], [5.754, 1.129, 13.699], [1.786, 1.285, 13.765], [3.769, 4.443, 13.77], [0.076, 4.305, 13.832], [-1.919, 5.59, 14.089], [3.919, 0.023, 14.655], [7.594, 0.09, 14.716], [5.798, 3.248, 14.669], [3.467, 2.453, 15.035], [1.914, 5.093, 15.224], [5.731, 1.114, 16.235], [1.887, 0.925, 16.28], [3.784, 6.359, 17.097], [0.01, 6.315, 17.077], [1.926, 3.363, 16.96], [-1.908, 3.473, 17.052], [0.001, 2.022, 17.79], [3.842, 2.002, 17.756], [3.852, 4.398, 18.446], [-0.018, 4.419, 18.501], [1.927, 0.482, 18.734], [5.755, 0.476, 18.657], [1.928, 2.959, 19.435], [5.763, 2.912, 19.481], [-1.946, 5.284, 20.266], [1.903, 5.3, 20.242], [0.017, 1.566, 20.289], [3.834, 1.557, 20.268], [-0.011, 3.91, 21.068], [3.828, 3.909, 21.052], [3.828, 6.344, 21.765], [-0.022, 6.347, 21.765], [1.921, 2.458, 21.967], [5.765, 2.463, 21.989], [1.899, 4.814, 22.786], [-1.948, 4.818, 22.796], [1.9, 0.55, 23.348], [5.743, 0.541, 23.34]]}, "structure_relaxed_in_r2scan": {"lattice_angstrom": [[7.693, 0.0, 0.0], [-3.846, 6.662, 0.0], [1.968, 0.115, 40.431]], "species": ["As", "As", "Cu", "Cu", "Cu", "Cu", "Cu", "Cu", "Cu", "Cu", "As", "As", "As", "As", "Si", "Si", "Si", "Si", "Si", "Si", "Si", "Si", "Si", "Si", "Si", "Si", "Si", "Si", "Si", "Si", "Si", "Si", "Si", "Si", "Si", "Si", "Si", "Si", "Si", "Si", "Si", "Si", "Si", "Si", "Si", "Si", "Si", "Si", "Si", "Si", "Si", "Si", "Si", "Si", "Si", "Si", "Si", "Si", "Si", "Si", "Si", "Si", "Si", "Si", "Si", "Si", "Si", "Si", "Si", "Si", "Si", "Si", "Si", "Si", "Si", "Si", "Si", "Si", "As", "As", "As", "As", "Cu", "Cu", "Cu", "Cu", "Cu", "Cu", "Cu", "Cu", "As", "As", "As", "As", "Cu", "Cu", "Cu", "Cu", "Cu", "Cu", "Cu", "Cu", "As", "As", "As", "As", "Cu", "Cu", "Cu", "Cu", "Cu", "Cu", "Cu", "Cu", "As", "As"], "cartesian_positions_angstrom": [[1.879, 3.25, -16.848], [5.726, 3.258, -16.847], [1.911, 5.702, -16.215], [-1.932, 5.714, -16.216], [1.931, 1.535, -15.007], [5.783, 1.536, -15.022], [0.054, 4.32, -14.886], [3.904, 4.322, -14.886], [3.871, 0.047, -14.613], [0.02, 0.047, -14.598], [0.0, 2.292, -13.768], [3.855, 2.289, -13.775], [1.946, 5.476, -13.742], [-1.898, 5.488, -13.745], [3.859, 2.235, -11.419], [0.013, 2.236, -11.415], [1.931, 5.556, -11.38], [-1.915, 5.558, -11.38], [0.008, 6.68, -10.622], [-3.84, 6.68, -10.622], [5.78, 3.333, -10.607], [1.934, 3.333, -10.606], [3.852, 6.663, -8.256], [0.006, 6.663, -8.256], [5.777, 3.33, -8.246], [1.931, 3.329, -8.246], [5.774, 1.11, -7.462], [0.006, 4.443, -7.462], [1.928, 1.109, -7.461], [3.852, 4.443, -7.462], [1.923, 1.11, -5.104], [0.0, 4.442, -5.104], [5.77, 1.11, -5.104], [3.846, 4.442, -5.104], [3.846, 2.221, -4.318], [1.923, 5.552, -4.318], [0.0, 2.221, -4.318], [-1.923, 5.552, -4.318], [3.846, 2.221, -1.963], [1.923, 5.552, -1.963], [0.0, 2.221, -1.963], [-1.923, 5.552, -1.963], [-1.923, 3.331, -1.178], [-3.846, 6.662, -1.178], [1.923, 3.331, -1.178], [0.0, 6.662, -1.178], [-1.923, 3.331, 1.178], [-3.846, 6.662, 1.178], [1.923, 3.331, 1.178], [0.0, 6.662, 1.178], [0.0, 4.442, 1.963], [1.923, 1.11, 1.963], [3.846, 4.442, 1.963], [5.77, 1.11, 1.963], [0.0, 4.442, 4.318], [1.923, 1.11, 4.318], [3.846, 4.442, 4.318], [5.77, 1.11, 4.318], [1.923, 5.552, 5.104], [3.846, 2.221, 5.104], [-1.923, 5.552, 5.104], [0.0, 2.221, 5.104], [1.913, 5.554, 7.46], [-1.933, 5.552, 7.458], [-0.015, 2.218, 7.464], [3.841, 2.22, 7.465], [1.908, 3.331, 8.23], [3.837, 6.658, 8.256], [-0.016, 6.659, 8.249], [-1.935, 3.341, 8.26], [1.885, 3.323, 10.578], [3.832, 6.641, 10.621], [-0.02, 6.642, 10.607], [-1.935, 3.354, 10.627], [5.744, 1.116, 11.334], [1.909, 1.111, 11.379], [3.792, 4.414, 11.409], [-0.004, 4.44, 11.454], [5.753, 1.149, 13.694], [1.801, 1.299, 13.754], [3.764, 4.438, 13.78], [0.057, 4.333, 13.827], [-1.938, 5.61, 14.028], [3.897, 0.055, 14.647], [7.598, 0.117, 14.683], [5.797, 3.261, 14.677], [3.428, 2.488, 15.084], [1.909, 5.129, 15.22], [5.717, 1.135, 16.234], [1.885, 0.91, 16.287], [3.76, 6.355, 17.081], [-0.016, 6.3, 17.08], [1.891, 3.38, 16.963], [-1.901, 3.518, 17.052], [-0.025, 2.002, 17.811], [3.811, 1.989, 17.744], [3.87, 4.382, 18.393], [0.003, 4.396, 18.489], [1.896, 0.507, 18.759], [5.72, 0.488, 18.656], [1.969, 2.975, 19.465], [5.788, 2.927, 19.489], [-1.951, 5.306, 20.284], [1.896, 5.322, 20.253], [0.049, 1.527, 20.291], [3.877, 1.515, 20.264], [-0.017, 3.877, 21.051], [3.829, 3.88, 21.027], [3.869, 6.306, 21.776], [0.023, 6.305, 21.768], [1.92, 2.454, 21.998], [5.746, 2.468, 22.037], [1.947, 4.798, 22.814], [-1.901, 4.817, 22.826], [1.966, 0.538, 23.387], [5.817, 0.516, 23.367]]}}], "run_times": ["structure search with the learned potential PET-MAD, 2 runs (116 to 118 atoms): 615 to 1,016 s each on 16 vCPUs (AMD EPYC).", "r²SCAN relaxation in our DFT code, 2 runs (116 to 118 atoms): 77 to 103 s each on 16 vCPUs (AMD EPYC).", "r²SCAN single point in our DFT code (118 atoms): 459 s on 16 vCPUs (AMD EPYC).", "r²SCAN single point in our DFT code (116 atoms): 141 s on 16 vCPUs (AMD EPYC)."]}